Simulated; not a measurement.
{"series": "infrared bands: recombinative desorption, as the site's atoms change (reaction: H* + H* → H₂(g); crystal: Si; face: (001)-2×1; cover of the other sites: none; site: neighbouring atoms of two dimers in one row)", "what_changes": "the site's atoms", "about": "These values are gathered from the members' own records, and the series may have further members that aren't given here. A pair of members is compared in the methods that have both. The methods disagree on it if two put it in opposite orders, each by more than any stated margin, and it's otherwise too close to tell if one is within that margin. Signs are counted likewise. A percentage is null where the mean size is within the margin. Agreement between methods doesn't show that they're right.", "quantities": [{"quantity": "the harmonic wavenumber of the mean A–H stretch of AH, before the step, in cm⁻¹", "methods_and_checks": ["Plane-wave PAW DFT on slabs in VASP 6.6.1, with each method's force constants at its own minimum, for the atoms around the named group alone. In the quantity's name, M stands for an added group's central atom, A for one of the face's own atoms other than C, N, O or a chalcogen, and Hal for a halogen. A mean is over r²SCAN+rVV10's modes of that motion, by our code's assignment, whatever their phase or intensity, so neither it nor a highest mode need be where a member's band peaks. The other methods' modes are matched to those. Anharmonicity, which these values lack, lowers a stretch of H by about 4%, or more if it's hydrogen-bonded. Against 31 measured bands of groups on semiconductors, r²SCAN+rVV10's wavenumbers (with anharmonicity for stretches of H, and otherwise harmonic) are a median 0.6% off, or 12 cm⁻¹, with 12 too high. 30 are within 6%, and the worst is 7% off. Of 23 differences of 20 cm⁻¹ or more between like bands, 23 have the right sign, and their median error is 30%. That passed our marks, which were a median of 2.5%, nine in ten within 6%, four signs in five, and differences to 50%."], "members": [{"member": "at neighbouring atoms of two dimers in one row (Ge–H and Ge–H)", "note": "Here it's the mean Ge–H stretch of GeH on three Si.", "r²SCAN+rVV10": 2074.0, "rev-vdW-DF2": 1981.0, "PBEsol": 2009.0}, {"member": "at neighbouring atoms of two dimers in one row (Si–H and Ge–H)", "note": "Here it mixes the Ge–H stretch of GeH on three Si (50%) and the Si–H stretch of SiH on three Si (50%).", "r²SCAN+rVV10": 2125.0, "rev-vdW-DF2": 2037.0, "PBEsol": 2061.0}], "agreement": {"margin": 10.0, "all methods": {"on_each_member's_sign": {"agree": 2, "disagree": 0}, "on_each_pair's_order": {"agree": 1, "disagree": 0}}, "rev-vdW-DF2 against r²SCAN+rVV10": {"on_each_member's_sign": {"agree": 2, "disagree": 0}, "on_each_pair's_order": {"agree": 1, "disagree": 0}, "mean_difference": -90.5, "mean_absolute_difference_as_percent_of_the_mean_size": 4.3, "mean_absolute_difference_in_changes_between_members_as_percent_of_their_mean_size": 9.8}, "PBEsol against r²SCAN+rVV10": {"on_each_member's_sign": {"agree": 2, "disagree": 0}, "on_each_pair's_order": {"agree": 1, "disagree": 0}, "mean_difference": -64.5, "mean_absolute_difference_as_percent_of_the_mean_size": 3.1, "mean_absolute_difference_in_changes_between_members_as_percent_of_their_mean_size": 2.0}}}]}